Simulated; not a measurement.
{"formula": "Ti3Pt2Ga2", "space_group": "C2/m", "property": "relaxed structure and formation energy", "method": {"name": "r²SCAN", "program": "dft", "known_error": "On alloys and other crystals with few anions or none in our tests, it missed measured formation enthalpies by 0.05 eV per atom and volumes by 1.5% on average. Its competing phases and elements may have used any of our builds. Put on one zero, their energies agreed within 0.13 meV per atom in nine of ten, but about one magnetic run in fifty ended in another state."}, "notes": ["A learned potential took the relaxation's first steps, and DFT finished it. No distortion of lower symmetry was looked for, except any that an order of spins or orbitals brings, so the crystal may be unstable against one.", "The values with spin–orbit coupling rest on a further run, with no atom moved and the spins started along c. All the others leave it out.", "The hull is built from a list of measured and predicted phases of these elements, in the same method. Most of those were relaxed by a learned potential and then loosely by DFT, which in a few left the potential's cell as it was.", "In our tests the cohesive energies of 22 transition metals missed by 0.4 eV per atom on average, and a compound carries its elements' errors in proportion.", "The states at the Fermi level are averaged over about 0.1 eV.", "A label such as Ti1 counts that element's sites, in the structure's order.", "The formation energy is relative to ω-Ti (lower in r²SCAN than its usual form), fcc Pt and α-Ga.", "Our list of phases has no other structure of this formula, so none was compared.", "r²SCAN can give a metal moments that are too large, or that the real one lacks, and can choose the wrong order."], "caution": "Some of these results are doubtful; see the notes after them.", "values": {"formation_energy_eV_per_atom": -0.746, "energy_above_hull_meV_per_atom": 90, "cohesive_energy_eV_per_atom": 5.19, "band_gap_eV": 0.0, "states_at_fermi_level_per_eV_per_atom": 0.39, "unenhanced_sommerfeld_coefficient_mJ_per_K2_per_mol_of_atoms": 0.93, "density_g_per_cm3": 10.17, "volume_Å3_per_atom": 15.71, "magnetic_order": "antiferromagnetic", "kind_of_order_is_decided_in_this_method": false, "net_moment_μB_per_formula_unit": 0.0, "formation_energy_with_spin_orbit_eV_per_atom": -0.742, "band_gap_with_spin_orbit_eV": 0.0, "states_at_fermi_level_with_spin_orbit_per_eV_per_atom": 0.41, "dimensions_of_bonding": 3, "is_polar": false, "nearest_neighbours_Å": {"Ga–Ga": 2.45, "Pt–Ga": 2.56, "Ti–Pt": 2.58, "Ti–Ga": 2.79}, "neighbours": {"Ti1": "8 Ga (4 at 2.88 and 4 at 2.89 Å), 2 Ti at 2.88 Å and 4 Pt at 2.95 Å", "Ti2": "8 Ga (4 at 2.79 and 4 at 2.80 Å), 2 Ti at 2.88 Å and 4 Pt at 3.17 Å", "Ti3": "5 Pt (1 at 2.58, 2 at 2.69 and 2 at 2.73 Å), 2 Ga at 2.80 Å and 6 Ti (2 at 2.88, 2 at 3.13 and 2 at 3.20 Å)", "Ti4": "5 Pt (2 at 2.73, 2 at 2.76 and 1 at 2.79 Å), 2 Ga at 2.80 Å and 6 Ti (2 at 2.88, 2 at 2.96 and 2 at 3.13 Å)", "Pt1": "7 Ti (5 at 2.58 to 2.76 and 2 at 3.17 Å), 2 Ga at 2.60 Å and 2 Pt at 2.88 Å", "Pt2": "2 Ga at 2.56 Å, 7 Ti at 2.69 to 2.95 Å and 2 Pt at 2.88 Å", "Ga1 and Ga2": "3 Ga (1 at 2.45 and 2 at 2.88 Å), 2 Pt at 2.56 to 2.60 Å and 6 Ti at 2.79 to 2.89 Å"}, "lowest_mixture_of_other_formulas": [{"formula": "TiPtGa", "space_group": "P-62c", "share_of_atoms": 0.673, "formation_energy_eV_per_atom": -0.909, "structure_is_by_analogy": true}, {"formula": "Ti5Ga3", "space_group": "I4/mcm", "share_of_atoms": 0.163, "formation_energy_eV_per_atom": -0.507, "structure_is_from": "the Materials Project"}, {"formula": "Ti5Pt3", "space_group": "P-4m2", "share_of_atoms": 0.163, "formation_energy_eV_per_atom": -0.866, "structure_is_by_analogy": true}], "energy_above_that_mixture_meV_per_atom": 90}, "structure": {"cell": {"a": 18.534, "b": 2.883, "c": 8.465, "beta": 103.5}, "sites": [["Ti", "2a", 0, 0, 0], ["Ti", "2c", 0, 0, 0.5], ["Ti", "4i", 0.2003, 0, 0.3433], ["Ti", "4i", 0.2022, 0, 0.8616], ["Pt", "4i", 0.3435, 0, 0.4219], ["Pt", "4i", 0.3569, 0, 0.9258], ["Ga", "4i", 0.4311, 0, 0.2221], ["Ga", "4i", 0.4327, 0, 0.7086]], "relaxed_in": "r²SCAN", "before_relaxation": {"source": "a calculated one from the Alexandria database", "space_group": "Immm", "cell": {"a": 2.891, "b": 4.261, "c": 18.106}, "sites": [["Ti", "2a", 0, 0, 0], ["Ti", "4j", 0.5, 0, 0.2977], ["Pt", "4j", 0.5, 0, 0.1499], ["Ga", "4i", 0, 0, 0.4317]]}}, "notes_on_the_results": {"notes": ["The crystal's relaxation began in space group Immm with 7 atoms in the primitive cell, and didn't keep that symmetry.", "The magnetic order is undecided, since the lowest states are too close to rank with confidence.", "Against the structure on which the magnetic orders were first compared, the lowest one's relaxation shifts atoms by up to 0.16 Å."]}, "run_times": {"relaxation_and_ground_state": ["The learned potential PET-MAD, first guess at the structure, which DFT may not use (7 atoms): 9 s on 4 vCPUs (AMD EPYC).", "r²SCAN single point, 10 runs (7 atoms): from 8 s (336 k-points, light settings) to 45 s (576 k-points, spin-polarised, light settings) on 4 vCPUs (Intel Xeon), summing to 3.6 min.", "r²SCAN single point, 16 runs (spin-polarised): from 6 s (7 atoms, 768 k-points) to 1.7 min (28 atoms, 144 k-points, light settings) on 16 vCPUs, summing to 12 min.", "r²SCAN relaxation, 9 runs: from 17 s (7 atoms, 768 k-points, 4 steps) to 3.6 min (28 atoms, 240 k-points, spin-polarised, 6 steps) on 16 vCPUs (Intel Xeon), summing to 11 min.", "r²SCAN single point, 2 runs (14 atoms, 200 k-points, spin-polarised, light settings): 40 to 47 s each on 16 vCPUs (Intel Xeon).", "r²SCAN relaxation (7 atoms, 405 k-points, spin-polarised, 12 steps): 9.5 min on 16 vCPUs (Intel Xeon).", "r²SCAN single point with band energies (28 atoms, 240 k-points, bands at 169 k-points, spin-polarised): 4.0 min on 16 vCPUs (Intel Xeon).", "r²SCAN single point with density of states (28 atoms, 60 k-points, 480-point k-mesh for the density of states, spin-polarised): 2.0 min on 16 vCPUs (Intel Xeon).", "r²SCAN+SOC single point with density of states (28 atoms, 60 k-points, 480-point k-mesh for the density of states): 7.6 min on 16 vCPUs (Intel Xeon).", "Together these used 13 vCPU-hours."]}}